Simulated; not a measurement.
{"film": "amorphous Ga–Zn oxide (Ga:Zn = 5:1)", "defect": "an oxygen vacancy", "method": "Plane-wave PAW DFT in VASP 6.6.1, with the potentials In_d, Ga_d_GW, Zn, O and H, at 450 eV, in a periodic amorphous cell of about 72 metal atoms, made self-consistent at the one k-point (¼, ¼, ¼). Each run begins with a rough one in PBEsol, which in a charged cell gives a BRMIX warning, as it starts from neutral atoms. Every run is a single point at a structure that r²SCAN relaxed in our DFT code, in a cell that a learned potential had quenched. A defect's structure is a minimum from a search about one site. It needn't be the lowest there, nor its charge the stable one. The cell has one defect for about 100 O, and a uniform background cancels any charge. Its O are matched to the perfect film's by the least movement, which also names any vacant site, and a distance from the defect is from the nearest of that site and its H. r²SCAN and LAK are meta-GGAs, and HSE06 is a screened hybrid. A hyperfine coupling, as ESR or ENDOR sees it, is between the cell's one unpaired electron and a nucleus, with the atoms at rest, scalar relativity and no spin–orbit coupling. It has an isotropic (Fermi contact) part and a dipolar one, and its principal values include both. The core's polarisation is included for O, and left out for the metals. The nuclear g-factors are 5.586 for ¹H, −0.758 for ¹⁷O, 1.231 for ¹¹⁵In, 1.344 for ⁶⁹Ga and 0.350 for ⁶⁷Zn, from PySCF's table. An atom's spin is that within its own sphere, so the atoms' spins add up to less than one, and H's small sphere holds only about 37% of a neutral H atom's. The spread is the share of the atoms over which the spin lies, by the participation ratio of their spins' sizes. The pattern's standard deviation is that in field of all the ESR lines together, resolved splittings included, from the couplings of all the cell's In, Ga and H, taken as those isotopes, over all directions, at a g of 2 and in a much greater field. It isn't one line's width, and where one nucleus gives most of it, ESR may see separate lines. In, Ga and Zn count as bonded to O within 2.65, 2.35 and 2.5 Å, and to H within 2.45, 2.2 and 2.25, and H to O within 1.3.", "film's_making": "The film is modelled by 8 cubic, periodic and stoichiometric cells of 174 atoms, with no surface and no hydrogen of their own. A learned potential cooled each from a melt, at 10 K/ps from 1,900 to 700 K, at no pressure. r²SCAN relaxed the cells to zero pressure, though a cube keeps a shear stress of about 1 GPa, and aged them: it put a vacancy (neutral, and +2) or a proton at each O, or a hydride beside each metal atom, relaxed, undid that and relaxed again, and kept any form that was over 0.04 eV lower with no O–O or metal–metal bond. A wider search can still find lower ones. A sputtered or ALD film isn't made so, and its structure may differ.", "known_errors": "Such a form is almost never the stable one, and many sites have none. Of about 2,100, 99% lay over the mean of the two neighbouring charges in HSE06, and a neutral H atom by 1.7 to 3.2 eV. In eight small radicals in r²SCAN, each element's largest principal values were on average within 3% of those of PySCF with all electrons. In another, whose spin lies in a p orbital of O, r²SCAN's isotropic part there was 50% too large, and HSE06's 4%. At a Zn with spin in its d shell, the core's term that is left out can exceed the isotropic coupling. In six defects' cells in r²SCAN, four k-points moved the largest isotropic coupling by at most 3%, though in three the gap closed, so a larger cell, which wasn't tried, might not hold the electron so. LAK's and HSE06's values are at r²SCAN's structure, and would differ at their own. No second code has repeated a film.", "lab_check": "Against the largest principal values at ten nuclei, of interstitial Zn in ZnSe, H in CaF₂, muonium in MgO and the radicals ZnH, GaO and InO, HSE06's median miss was 5%, with eight within 30%, which passes our bars of 15% and three quarters. r²SCAN's was 5%, and LAK's 6%. But the only Ga and In among them, in GaO and InO, were 46 and 68% too small in HSE06, 30 and 44% in r²SCAN, and 10 and 12% in LAK. We found no measured coupling of a vacancy, or in a film.", "series": "Hyperfine couplings: oxygen vacancies in amorphous Ga–Zn oxide (Ga:Zn = 5:1)", "cell": {"name": "cell 8, site 161", "atoms_with_no_defect": "Ga60 Zn12 O102", "side_Å": 12.8, "film's_density_g/cm³": 5.2}, "charge": "+1", "metals_about_the_vacant_site_in_the_perfect_film": "Ga2Zn", "atoms_within_4_Å_of_the_defect_or_described_below,_by_their_numbers_in_this_cell,_xyz_in_Å": "the vacant site: 0.00 0.00 0.00; Ga 3: 0.87 1.27 1.10; Ga 38: 1.30 -1.36 0.30; O 99: -0.31 2.54 0.49; Zn 71: -2.35 -0.55 -1.06; O 127: 0.98 -2.13 -1.33; O 108: -1.78 -2.24 -0.38; O 137: 0.46 0.63 2.80; O 92: 0.84 -2.34 1.73; O 152: -1.42 0.25 -2.71; Ga 12: -0.08 -1.21 2.82; O 165: 2.48 1.77 0.41; O 129: -1.77 -1.44 2.21; O 151: 3.01 -0.89 0.49; Ga 13: 0.17 1.12 -3.09; O 100: 1.74 0.19 -2.86; Ga 32: -0.58 -3.17 -1.40; O 171: 0.25 2.89 -2.40; Ga 2: 0.49 3.69 -0.78; Ga 54: 3.75 0.61 -0.42; O 148: -3.73 0.66 -0.77; Ga 45: 2.39 -1.74 -2.54; Ga 18: 0.23 1.88 4.18", "electrons": "one more than O²⁻, OH⁻, H⁻ and H₂ need", "spin's_spread": {"r²SCAN": 0.048, "LAK": 0.049, "HSE06": 0.043}, "atom_with_the_most_spin_in_its_sphere": {"r²SCAN": "Ga 38", "LAK": "Ga 38", "HSE06": "Ga 38"}, "nuclei,_which_are_any_H_and_the_atoms_with_the_most_spin_or_contact_density": [{"nucleus": "⁶⁹Ga of atom 38", "neighbours": "O at 1.78, 1.80 and 1.83 Å; nearest metal Ga at 2.77 Å", "from_the_defect_Å": 1.9, "in_the_perfect_film": "O at 1.81, 1.81, 1.83 and 1.86 Å; nearest metal Ga at 2.89 Å", "moved_from_there_Å": 0.24, "spin_in_s,_p_and_d": {"r²SCAN": "0.037 0.084 0.018", "LAK": "0.037 0.083 0.018", "HSE06": "0.038 0.088 0.019"}, "isotropic_coupling_MHz": {"r²SCAN": 672, "LAK": 661, "HSE06": 684}, "principal_values_MHz": {"r²SCAN": [610, 612, 793], "LAK": [596, 599, 789], "HSE06": [619, 622, 809]}}, {"nucleus": "⁶⁹Ga of atom 3", "neighbours": "O at 1.82, 1.84 and 1.86 Å; nearest metal Ga at 2.77 Å", "from_the_defect_Å": 1.89, "in_the_perfect_film": "O at 1.83, 1.84, 1.84 and 1.87 Å; nearest metal Ga at 2.95 Å", "moved_from_there_Å": 0.16, "spin_in_s,_p_and_d": {"r²SCAN": "0.041 0.077 0.019", "LAK": "0.041 0.076 0.018", "HSE06": "0.043 0.081 0.020"}, "isotropic_coupling_MHz": {"r²SCAN": 773, "LAK": 754, "HSE06": 776}, "principal_values_MHz": {"r²SCAN": [714, 719, 885], "LAK": [693, 697, 873], "HSE06": [715, 720, 892]}}, {"nucleus": "¹⁷O of atom 92", "neighbours_(and_how_many_O_each_metal_has)": "Ga at 1.80 Å (3 O), Ga at 1.82 Å (4 O), Zn at 2.08 Å (5 O)", "from_the_defect_Å": 3.03, "in_the_perfect_film": "Ga at 1.81 Å (4 O), Ga at 1.82 Å (4 O), Zn at 2.02 Å (4 O)", "moved_from_there_Å": 0.08, "spin_in_s,_p_and_d": {"r²SCAN": "0.002 0.063 0.000", "LAK": "0.002 0.064 0.000", "HSE06": "0.002 0.060 0.000"}, "isotropic_coupling_MHz": {"r²SCAN": -13.2, "HSE06": -10.8}, "principal_values_MHz": {"r²SCAN": [-0.1, -0.4, -39.1], "LAK": [-3.4, -3.8, -40.7], "HSE06": [1.5, 2.0, -35.8]}}, {"nucleus": "¹⁷O of atom 151", "neighbours_(and_how_many_O_each_metal_has)": "Ga at 1.78 Å (3 O), Ga at 1.90 Å (5 O), Ga at 2.00 Å (5 O)", "from_the_defect_Å": 3.18, "in_the_perfect_film": "Ga at 1.81 Å (4 O), Ga at 1.89 Å (5 O), Ga at 2.04 Å (5 O)", "moved_from_there_Å": 0.19, "spin_in_s,_p_and_d": {"r²SCAN": "0.003 0.062 0.000", "LAK": "0.004 0.061 0.000", "HSE06": "0.003 0.059 0.000"}, "isotropic_coupling_MHz": {"r²SCAN": -27.3, "LAK": -30.4, "HSE06": -25.7}, "principal_values_MHz": {"r²SCAN": [-14.1, -14.6, -53.2], "LAK": [-18.2, -18.6, -54.5], "HSE06": [-12.9, -13.6, -50.5]}}, {"nucleus": "⁶⁹Ga of atom 18", "neighbours": "O at 1.78, 1.82, 1.88 and 1.88 Å; nearest metal Ga at 2.98 Å", "from_the_defect_Å": 4.59, "in_the_perfect_film": "O at 1.79, 1.83, 1.87 and 1.89 Å; nearest metal Ga at 3.00 Å", "moved_from_there_Å": 0.03, "spin_in_s,_p_and_d": {"r²SCAN": "0.003 0.005 0.001", "LAK": "0.003 0.005 0.001", "HSE06": "0.003 0.005 0.001"}, "isotropic_coupling_MHz": {"r²SCAN": 59.1, "LAK": 54.9, "HSE06": 54.2}, "principal_values_MHz": {"r²SCAN": [55.2, 55.9, 66.2], "LAK": [50.9, 51.5, 62.2], "HSE06": [50.4, 51.0, 61.1]}}, {"nucleus": "⁶⁹Ga of atom 12", "neighbours": "O at 1.81, 1.82, 1.83 and 1.92 Å; nearest metal Ga at 2.87 Å", "from_the_defect_Å": 3.07, "in_the_perfect_film": "O at 1.81, 1.82, 1.85 and 1.92 Å; nearest metal Ga at 2.89 Å", "moved_from_there_Å": 0.07, "spin_in_s,_p_and_d": {"r²SCAN": "-0.002 -0.003 0.000", "LAK": "-0.002 -0.004 0.000", "HSE06": "-0.002 -0.003 0.000"}, "isotropic_coupling_MHz": {"r²SCAN": -33.5, "LAK": -35.5, "HSE06": -34.2}, "principal_values_MHz": {"r²SCAN": [-32.7, -33.2, -34.5], "LAK": [-34.5, -35.2, -36.7], "HSE06": [-33.3, -34.1, -35.4]}}], "ESR_pattern's_standard_deviation_mT": {"whole": {"r²SCAN": 41.3, "LAK": 40.5, "HSE06": 41.7}, "without_the_nucleus_that_adds_most": {"r²SCAN": 27.2, "LAK": 26.8, "HSE06": 27.7}}, "run_times": ["r²SCAN single point with spin, and hyperfine couplings, in VASP (173 atoms): 2,002 s on 16 vCPUs (AMD EPYC).", "LAK single point with spin, and hyperfine couplings, in VASP (173 atoms): 1,776 s on 16 vCPUs (Intel Xeon).", "HSE06 single point with spin, and hyperfine couplings, in VASP (173 atoms): 3,899 s on 32 vCPUs (AMD EPYC)."]}